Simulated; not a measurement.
{"formula": "NbAlB4", "space_group": "P6/mmm", "property": "orbital make-up of the electronic states", "method": {"name": "r²SCAN, with Löwdin's projections of the states", "program": "our DFT code", "known_error": "In our tests on 61 crystals, our DFT code and VASP agreed within 0.05 eV on a centre and 1 point on a share nine times in ten, but another choice of orbitals often changes a share by 10 to 60% of itself, and typically moves a centre by 0.1 eV, or by 0.3 for an early metal's d and 0.7 for a metal's p."}, "notes": ["Our DFT code projects the states on free atoms' orbitals, made orthogonal by Löwdin's method, and our own script averages over energy, so counts and shares are approximate.", "A shell's centre is the mean energy of the middle 80% of its filled states, over all its element's atoms, and its marks are the means around their 10% and 90% points. Its count includes its share of the bonds, so a formally empty shell has one too.", "Energies are from the Fermi level, and states are counted down to −17 eV. A shell may have gaps between its marks, so its centre is a mean and needn't be a level. Weight in a distant band can pull a mark far out, and the centre too.", "Densities of states are of both spins, and are converged to about 5%, except beside narrow peaks and in dips. Those at the Fermi level are averaged over about 0.1 eV, so beside a steep edge they take in its tail.", "The rest of the states lies in shells that aren't named, such as most elements' outer s, or in no orbital, as between the atoms. Most metals' empty p shells aren't projected on, so their neighbours' counts and shares take in part of that weight."], "structure": {"cell": {"a": 2.999, "c": 6.824}, "sites": [["Nb", "1a", 0, 0, 0], ["Al", "1b", 0, 0, 0.5], ["B", "4h", "1/3", "2/3", 0.2621]], "relaxed_in": "r²SCAN", "starting_structure": "a calculated one, made by putting other elements into a structure from the Materials Project or the Crystallography Open Database and relaxing it with the learned potential PET-OMat"}, "values": {"filled_shells": {"Nb 4d": {"electrons_per_atom": 4.0, "centre_eV": -3.93, "lower_mark_eV": -9.0, "upper_mark_eV": -0.9}, "Al 3p": {"electrons_per_atom": 1.4, "centre_eV": -8.78, "lower_mark_eV": -14.0, "upper_mark_eV": -3.3}, "B 2p": {"electrons_per_atom": 2.6, "centre_eV": -5.89, "lower_mark_eV": -11.0, "upper_mark_eV": -2.4}}, "states_at_the_fermi_level_per_eV_per_atom": 0.12, "mean_states_per_eV_per_atom_in_ranges_from_the_fermi_level": {"−1.5 to 0 eV": 0.16, "−0.3 to 0 eV": 0.1, "0 to 0.3 eV": 0.13, "0 to 1.5 eV": 0.25}, "shares_at_the_fermi_level_percent": {"Nb 4d": 59, "B 2p": 27, "Al 3p": 3, "the rest": 10}, "states_at_the_fermi_level_per_eV_per_atom_of_its_element": {"Nb 4d": 0.42, "Al 3p": 0.02, "B 2p": 0.048}}, "ground_state": {"method": "r²SCAN", "program": "our DFT code", "energy_above_hull_meV_per_atom": 22, "magnetic_order": "none"}, "notes_on_the_results": {"notes": ["Within 1.5 eV of the Fermi level the density of states, per eV and atom and averaged over about 0.1 eV, is highest (0.44) at +1.00 eV. Within 1.5 eV of the Fermi level it is lowest (0.066) at −0.40 eV."]}, "run_times": {"this_property": ["Our DFT code, r²SCAN single point with density of states (6 atoms, 980 k-points, 6,250-point k-mesh for the density of states): 11 s on 4 vCPUs (AMD EPYC)."]}}